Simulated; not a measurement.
{"material": "amorphous SiO₂/largely crystalline HfO₂ with an oxide layer of 50% Lu and 50% Yb", "family": "dipole layers between amorphous silica and largely crystalline hafnia", "design": {"dopant": "Lu", "codopant": "Yb", "share": 50}, "added_cations_1e14_per_cm2": {"Lu": 3.63, "Yb": 3.63}, "method": "Learned potentials made this structure. NEP89 quenched the two films, and PET-MAD relaxed them, and then, with every mass set to 25 u, melted the middle of the stack at 5000 K, held it at 3200 K for 4.5 ps, cooled it to 1400 K in 9 ps and then to 100 K, and relaxed it. r²SCAN in VASP at 420 eV (PAW, Γ point, dipole correction) then relaxed it for up to 12 steps, towards 0.12 eV/Å. Atoms tagged 0 stayed where the potentials put them, and those tagged 2 moved as one body. A threshold shift is the vacuum step of a blank, which is the same stack with a layer of HfO₂, less this stack's. The learned potential is poor for open 4f shells, so it melted Lu in place of Yb, and only the DFT relaxation tells the two apart. There Yb is trivalent, with its 4f electrons held in the core, so their levels are left out of the gap. Our DFT code has no PAW file of Eu, Gd or Yb with 4f in the core, so VASP calculated these cells. The undoped ones are our DFT code's.", "check_against_measurements": "This method missed its check: for six elements, differences between mean shifts were 0.32 V off, where 0.25 was allowed and predicting no change gives 0.44. That supports a large change's direction, and not its size. The other quantities are unchecked. No measured shift was compared for Lu. No measured shift was compared for Yb.", "limits": "There is no silicon channel, gate metal or fixed charge, and the layer was put at the interface by hand. The potentials have no explicit long-range electrostatics. PET-MAD's energies favour large dipoles more than r²SCAN's do, so it probably exaggerates differences between layers. The slab's free faces can set its gap. The melt's height is fixed by an assumed volume for each oxide, which the added thickness mostly repeats.", "note": "This is one small glass. Its step scatters from glass to glass by 0.6 to 1.2 V, depending on the layer, so only the mean of many is a prediction. A state's shares are of its weight inside VASP's PAW spheres, and another division would give other shares.", "zero_of_the_shifts": "The blank only adds HfO₂ to HfO₂, which should shift nothing, yet its vacuum step lies 0.26 ± 0.05 V from that of the stack with no layer, for an unknown cause. So the zero of these shifts is unsure by about that much, and those from the blank were mostly more negative than the measured ones.", "threshold_shift_of_all_cells_V": {"mean": -0.288, "standard_error": 0.083, "cells": 128, "mean_from_the_stack_with_no_layer": -0.023}, "r2SCAN": {"vacuum_step_hafnia_less_silica_eV": -1.012, "slab_gap_eV": 4.29, "highest_filled_state_shares": {"Si": 0.0, "O": 0.89, "Hf": 0.03, "Yb": 0.04, "Lu": 0.03}, "lowest_empty_state_shares": {"Si": 0.0, "O": 0.14, "Hf": 0.85, "Yb": 0.0, "Lu": 0.0}, "threshold_shift_V": -0.901, "largest_force_left_eV_per_angstrom": 0.556, "dopants": {"Lu": {"effective_coordination_number": 4.63, "oxygen_bond_angstrom": 2.131, "share_of_its_oxygens_on_Si": 0.56, "share_of_its_oxygens_on_Hf": 0.44}, "Yb": {"effective_coordination_number": 5.56, "oxygen_bond_angstrom": 2.201, "share_of_its_oxygens_on_Si": 0.25, "share_of_its_oxygens_on_Hf": 0.7}}, "Si_O_Si_bridges": 40, "oxygens_on_one_Si": 16, "O_O_bonds": 0}, "structure_from_the_learned_potentials": {"cell_angstrom": [10.5, 10.5, 29.0], "elements": "Si Si O O O O Si Si O Si Si Si O O Si O O O O O Si Si Si O Si Si O O Si Si O Si O O O O O Si Si O O O O O O O O O O O Si O Si O O O Si O O O Si O O O O O O O O Si Si O O O O O O O O Hf Hf O Hf Hf O O Hf O O Hf Hf O O O Hf O O O O O O O Hf O O Hf Hf Hf Hf O O Hf Hf O O O Hf Hf O O O O O O Hf O O Hf Hf O O O O Hf O O Hf O O O Hf O Hf O Yb Lu O O O Yb O O O O Yb Lu O O Yb Lu Lu O O O", "tags": "01010001011101111101010101100000111011110001101110110101101000011001101012222211222222211221121212121111111222211221222111212212121221111122111111111111111111111111", "positions_angstrom": [[0.085, 1.847, 6.247], [1.08, 8.144, 9.319], [5.733, 1.923, 8.909], [1.638, 3.401, 11.442], [9.48, 2.924, 5.616], [9.494, 8.159, 6.187], [8.336, 3.964, 6.242], [1.86, 8.692, 12.441], [6.788, 7.422, 5.957], [3.248, 3.349, 11.425], [6.638, 1.235, 13.005], [3.932, 0.33, 12.241], [6.843, 3.628, 5.668], [2.635, 7.461, 13.129], [5.498, 9.099, 10.446], [0.925, 4.151, 14.765], [6.109, 8.209, 11.694], [6.591, 10.124, 9.857], [8.656, 5.58, 6.138], [0.353, 8.903, 13.022], [0.212, 9.227, 6.538], [0.109, 2.868, 11.411], [4.4, 2.756, 8.514], [10.475, 1.281, 11.485], [8.275, 7.118, 6.619], [8.928, 7.504, 9.597], [1.542, 8.745, 10.789], [4.267, 8.167, 5.175], [3.259, 9.254, 5.926], [3.869, 7.798, 8.294], [1.657, 8.867, 5.814], [5.261, 3.991, 5.929], [6.618, 2.264, 14.214], [8.094, 6.562, 10.648], [4.252, 10.018, 10.888], [4.216, 2.88, 5.304], [2.674, 10.086, 12.902], [9.38, 6.048, 19.134], [7.503, 5.832, 14.514], [3.706, 3.312, 9.848], [1.594, 2.156, 5.698], [10.28, 0.24, 6.051], [2.362, 7.375, 8.722], [4.938, 7.972, 9.474], [3.919, 4.496, 12.298], [8.092, 7.309, 8.239], [8.316, 1.544, 9.3], [5.322, 0.188, 13.155], [6.929, 6.076, 12.943], [3.715, 9.208, 7.496], [7.45, 7.233, 11.932], [9.005, 8.981, 10.18], [5.203, 6.975, 5.854], [8.306, 8.258, 12.829], [8.313, 3.641, 7.823], [8.446, 4.85, 18.473], [6.838, 1.239, 9.854], [0.012, 2.103, 7.848], [10.459, 6.976, 9.473], [4.516, 6.73, 7.294], [3.172, 1.799, 5.975], [5.078, 5.465, 5.229], [3.427, 1.845, 7.586], [9.841, 3.518, 12.701], [9.924, 3.457, 10.029], [3.462, 0.288, 5.418], [4.916, 3.97, 7.541], [3.695, 1.888, 12.064], [6.736, 1.702, 11.445], [9.313, 2.744, 8.716], [9.934, 3.675, 14.311], [0.502, 9.185, 8.156], [0.381, 2.352, 19.58], [4.262, 4.314, 22.012], [1.785, 2.559, 23.77], [4.594, 6.064, 23.823], [9.844, 2.557, 23.824], [1.785, 6.061, 23.77], [5.661, 9.689, 19.636], [4.095, 5.972, 18.515], [3.151, 9.561, 22.297], [7.034, 9.562, 23.768], [5.739, 7.81, 23.398], [0.488, 4.306, 23.399], [4.262, 0.812, 22.013], [1.734, 7.812, 21.811], [0.487, 7.808, 23.398], [8.18, 6.408, 20.204], [8.348, 0.761, 18.193], [0.49, 0.807, 23.399], [8.402, 9.56, 22.296], [3.964, 2.429, 16.271], [2.837, 4.284, 18.127], [9.514, 0.808, 22.012], [5.543, 9.556, 17.46], [6.984, 7.807, 21.811], [2.388, 7.186, 17.924], [1.785, 9.559, 23.77], [0.43, 9.639, 19.152], [7.036, 6.063, 23.771], [7.847, 7.323, 15.095], [2.708, 9.429, 20.162], [6.725, 4.279, 19.677], [1.436, 9.494, 15.505], [5.374, 4.296, 18.011], [1.486, 7.784, 19.607], [1.451, 4.092, 19.638], [3.151, 6.063, 22.297], [5.737, 0.81, 23.399], [4.593, 9.56, 23.823], [7.032, 2.559, 23.768], [1.574, 5.108, 16.33], [9.108, 9.359, 18.226], [9.845, 6.058, 23.821], [1.734, 4.31, 21.813], [4.975, 7.92, 14.491], [8.401, 2.557, 22.298], [8.402, 6.058, 22.296], [4.591, 2.564, 23.825], [8.165, 9.525, 20.181], [2.908, 2.543, 20.142], [9.313, 9.75, 16.263], [9.512, 4.306, 22.013], [8.12, 2.669, 20.08], [3.151, 2.562, 22.296], [6.984, 0.81, 21.812], [5.561, 1.033, 17.978], [5.736, 4.312, 23.4], [6.641, 8.821, 14.2], [6.982, 4.312, 21.814], [5.618, 6.009, 19.935], [1.734, 0.812, 21.812], [9.512, 7.809, 22.009], [6.553, 7.89, 19.761], [3.401, 5.749, 15.686], [0.372, 4.335, 17.808], [6.868, 0.914, 19.675], [7.364, 8.385, 17.977], [4.263, 7.812, 22.01], [9.844, 9.558, 23.823], [1.617, 0.68, 19.727], [2.867, 6.078, 20.152], [4.121, 2.504, 18.367], [5.602, 2.596, 19.903], [9.262, 2.877, 18.129], [5.833, 3.385, 15.899], [8.792, 4.857, 14.643], [7.858, 0.195, 13.376], [9.73, 2.311, 15.154], [2.861, 7.962, 15.765], [6.102, 5.255, 15.061], [7.559, 2.786, 16.831], [0.253, 5.786, 20.005], [0.852, 6.808, 15.748], [8.142, 1.063, 15.718], [4.283, 6.0, 13.709], [4.993, 7.677, 18.073], [6.601, 9.973, 15.765], [2.576, 0.72, 15.974], [10.175, 8.32, 14.991], [9.459, 10.039, 11.872], [9.937, 7.388, 18.395], [3.894, 9.722, 16.42], [2.514, 1.128, 18.019]]}, "structure_after_r2SCAN": {"cell_angstrom": [10.5, 10.5, 29.0], "elements": "Si Si O O O O Si Si O Si Si Si O O Si O O O O O Si Si Si O Si Si O O Si Si O Si O O O O O Si Si O O O O O O O O O O O Si O Si O O O Si O O O Si O O O O O O O O Si Si O O O O O O O O Hf Hf O Hf Hf O O Hf O O Hf Hf O O O Hf O O O O O O O Hf O O Hf Hf Hf Hf O O Hf Hf O O O Hf Hf O O O O O O Hf O O Hf Hf O O O O Hf O O Hf O O O Hf O Hf O Yb Lu O O O Yb O O O O Yb Lu O O Yb Lu Lu O O O", "tags": "01010001011101111101010101100000111011110001101110110101101000011001101012222211222222211221121212121111111222211221222111212212121221111122111111111111111111111111", "positions_angstrom": [[0.085, 1.847, 6.247], [1.075, 8.144, 9.307], [5.733, 1.923, 8.909], [1.537, 3.408, 11.434], [9.48, 2.924, 5.616], [9.494, 8.159, 6.187], [8.336, 3.964, 6.242], [1.681, 8.798, 12.389], [6.788, 7.422, 5.957], [3.151, 3.405, 11.394], [6.471, 1.251, 12.922], [3.796, 0.372, 12.14], [6.843, 3.628, 5.668], [2.372, 7.59, 13.216], [5.432, 9.142, 10.438], [0.652, 4.165, 14.72], [6.054, 8.308, 11.718], [6.567, 10.13, 9.861], [8.656, 5.58, 6.138], [0.155, 9.042, 12.848], [0.212, 9.227, 6.538], [0.016, 2.859, 11.404], [4.4, 2.756, 8.514], [10.43, 1.266, 11.4], [8.275, 7.118, 6.619], [8.911, 7.53, 9.601], [1.563, 8.752, 10.744], [4.267, 8.167, 5.175], [3.259, 9.254, 5.926], [3.869, 7.798, 8.294], [1.657, 8.867, 5.814], [5.261, 3.991, 5.929], [6.289, 2.312, 14.087], [8.064, 6.633, 10.67], [4.149, 10.061, 10.787], [4.216, 2.88, 5.304], [2.522, 10.18, 12.828], [8.787, 6.204, 18.89], [7.204, 5.801, 14.44], [3.678, 3.341, 9.835], [1.594, 2.156, 5.698], [10.28, 0.24, 6.051], [2.362, 7.375, 8.722], [4.932, 7.977, 9.48], [3.73, 4.59, 12.295], [8.092, 7.309, 8.239], [8.326, 1.518, 9.28], [5.201, 0.158, 13.004], [6.797, 6.082, 12.852], [3.715, 9.208, 7.496], [7.372, 7.282, 11.94], [8.984, 9.012, 10.167], [5.203, 6.975, 5.854], [8.211, 8.294, 12.884], [8.313, 3.641, 7.823], [7.854, 4.996, 18.251], [6.84, 1.237, 9.817], [0.012, 2.103, 7.848], [10.441, 6.992, 9.485], [4.516, 6.73, 7.294], [3.172, 1.799, 5.975], [5.078, 5.465, 5.229], [3.427, 1.845, 7.586], [9.661, 3.388, 12.708], [9.848, 3.5, 10.035], [3.462, 0.288, 5.418], [4.916, 3.97, 7.541], [3.637, 1.95, 12.025], [6.725, 1.722, 11.39], [9.313, 2.744, 8.716], [9.663, 3.66, 14.308], [0.502, 9.185, 8.156], [-0.186, 2.537, 19.275], [3.609, 4.498, 21.712], [1.132, 2.742, 23.47], [3.941, 6.247, 23.524], [9.191, 2.74, 23.525], [1.132, 6.245, 23.471], [5.053, 9.887, 19.328], [3.519, 6.129, 18.157], [2.498, 9.744, 21.997], [6.381, 9.746, 23.469], [5.086, 7.993, 23.099], [-0.165, 4.49, 23.1], [3.609, 0.995, 21.713], [1.081, 7.995, 21.512], [-0.166, 7.991, 23.098], [7.561, 6.619, 19.916], [7.851, 0.887, 17.939], [-0.163, 0.99, 23.1], [7.749, 9.743, 21.997], [3.359, 2.603, 16.033], [2.257, 4.419, 17.912], [8.861, 0.992, 21.712], [4.953, 9.749, 17.183], [6.331, 7.991, 21.512], [1.72, 7.278, 17.648], [1.132, 9.743, 23.47], [-0.189, 9.787, 18.924], [6.383, 6.246, 23.472], [7.505, 7.284, 15.057], [2.09, 9.597, 19.882], [6.108, 4.424, 19.382], [0.913, 9.643, 15.35], [4.795, 4.408, 17.729], [0.874, 7.935, 19.341], [0.871, 4.293, 19.401], [2.498, 6.247, 21.997], [5.084, 0.993, 23.1], [3.94, 9.744, 23.524], [6.379, 2.743, 23.469], [1.112, 5.326, 16.207], [8.508, 9.452, 18.0], [9.192, 6.241, 23.522], [1.081, 4.494, 21.514], [4.729, 7.941, 14.412], [7.748, 2.741, 21.998], [7.749, 6.242, 21.997], [3.938, 2.747, 23.525], [7.524, 9.702, 19.908], [2.299, 2.708, 19.875], [8.766, 9.753, 16.059], [8.859, 4.489, 21.713], [7.509, 2.828, 19.798], [2.498, 2.746, 21.997], [6.331, 0.993, 21.513], [5.034, 1.238, 17.668], [5.084, 4.495, 23.101], [6.37, 8.829, 14.15], [6.329, 4.495, 21.514], [5.014, 6.17, 19.58], [1.081, 0.996, 21.512], [8.86, 7.992, 21.71], [5.898, 8.06, 19.485], [3.029, 5.926, 15.745], [-0.207, 4.634, 17.61], [6.301, 1.088, 19.379], [6.734, 8.518, 17.736], [3.61, 7.996, 21.71], [9.191, 9.741, 23.524], [0.996, 0.838, 19.441], [2.269, 6.248, 19.852], [3.52, 2.651, 18.117], [4.996, 2.74, 19.637], [8.731, 3.074, 17.852], [5.297, 3.393, 15.7], [8.486, 4.806, 14.58], [7.702, 0.268, 13.376], [9.456, 2.366, 15.284], [2.371, 8.149, 15.588], [5.757, 5.242, 14.897], [7.026, 2.924, 16.626], [-0.364, 5.97, 19.81], [0.423, 6.916, 15.363], [7.733, 1.131, 15.618], [3.938, 6.075, 13.763], [4.29, 7.906, 17.781], [6.132, 10.109, 15.58], [1.968, 0.935, 15.692], [9.756, 8.45, 14.749], [9.236, 10.174, 11.817], [9.362, 7.526, 18.131], [3.373, 9.978, 16.071], [1.946, 1.258, 17.76]]}, "run_times": ["melt and quench of 2 cells with the learned potential PET-MAD, 64 runs (164 atoms): 2,031 to 5,452 s each on 4 vCPUs (AMD EPYC, Intel Xeon).", "r²SCAN relaxation in VASP, 128 runs (164 atoms): 2,058 to 8,592 s each on 16 vCPUs (AMD EPYC, Intel Xeon).", "HSE06 single point in VASP, 4 runs (164 atoms): 1,301 to 2,022 s each on 16 vCPUs (AMD EPYC, Intel Xeon)."]}